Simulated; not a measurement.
{"formula": "CsNdO2", "space_group": "P6_3/mmc", "property": "lattice thermal conductivity", "of": {"temperature_K": 600}, "method": {"name": "the phonons' Boltzmann equation with three-phonon, four-phonon and isotope scattering, and wave-like tunnelling between branches, on forces from r²SCAN", "program": "Our DFT code, phono3py 4.13 and FourPhonon 1.3, with our own scripts for the force constants", "known_error": "In our test of r²SCAN near 300 K on 7 crystals with such strongly damped phonons, it was typically a factor of 1.4 from the measured value, and mostly too low."}, "notes": ["The conductivity is a mean over directions, for the perfect lattice as it is at 0 K, whether or not that survives to this temperature.", "The force constants were fitted to the forces in 78 randomly displaced supercells, with Born charges found by perturbation theory in our DFT code with r²SCAN.", "The strongest bonds set the cubic forces' share, which says little of a loosely held atom.", "The carriers' medians are weighted by the heat that each mode carries, and that of the free path needn't be the product of the other two. These medians follow whichever modes still carry the heat, so more scattering can raise them.", "Branches are counted from the lowest at each wavevector.", "The phonons' mesh has 1,445 wavevectors, and a listed mode's share of the heat is that of all its equivalent wavevectors together. The modes nearest Γ also stand for the longer waves that the mesh misses, so their shares, and those of the lowest frequencies, depend on the mesh. The four-phonon rates are sampled at random, so the lifetime and share of a mode that is scattered mostly that way can be far off.", "Tunnelling between branches is in the conductivity, and is left out of the shares of the heat and of the medians.", "The 4f levels of Nd, which scatter phonons and hold heat in a real crystal, are left out.", "Wavevectors q are in the reciprocal axes of the conventional cell.", "Our tests of these vibrations against measurement had no crystal with a partly filled 4f shell in the core.", "The remaining notes are on the crystal's structure and ground state.", "Nd is calculated as trivalent, with its 4f electrons held in the core, so their moment and levels are left out. Its PAW file is pslibrary's, regenerated with an added f projector that was set by agreement with VASP.", "The gap in r²SCAN is usually too narrow, but the 4f levels that are left out, above all Pr's and Tb's, can really lie inside a wide gap, and make the real one narrower still."], "caution": "Some of these results are doubtful; see the notes after them.", "values": {"conductivity_W_per_m_K": 2.6, "conductivity_by_axis_W_per_m_K": {"a": 2.9, "b": 2.9, "c": 1.9}, "isotopically_pure_conductivity_W_per_m_K": 2.6, "conductivity_in_100_nm_grains_W_per_m_K": 2.2, "conductivity_by_axis_within_one_100_nm_grain_W_per_m_K": {"a": 2.6, "b": 2.6, "c": 1.5}, "frequency_below_which_heat_is_carried_in_100_nm_grains_cm-1": {"50%": 76, "90%": 164}, "percent_of_heat_by_the_lowest_three_branches_in_100_nm_grains": 32, "lattice_thermal_diffusivity_mm2_per_s": 1.3, "isochoric_heat_capacity_MJ_per_m3_K": 1.99, "heat_carriers": {"median_free_path_nm": 7.2, "median_speed_km_per_s": 2.4, "median_lifetime_ps": 3.5, "percent_of_heat_capacity_that_carries_half_the_heat": 3.3}, "frequency_below_which_heat_is_carried_cm-1": {"50%": 67, "90%": 152}, "percent_of_heat_by_frequency_cm-1": {"0 to 50": 37, "50 to 100": 39, "100 to 150": 14, "150 to 200": 4, "200 to 250": 1, "250 to 300": 2, "over 300": 4}, "percent_of_heat_by_branch": {"1": 13, "2": 13, "3": 13, "4": 9, "5": 6, "6": 5, "7 to 24": 40}, "modes_that_carry_the_most_heat": [{"branch": 2, "at": "q = (1/17, 0, 1/5)", "equivalent_wavevectors": 12, "frequency_cm-1": 21, "speed_km_per_s": 3.1, "lifetime_ps": 31, "percent_of_heat": 4.1}, {"branch": 3, "at": "q = (1/17, 0, 1/5)", "equivalent_wavevectors": 12, "frequency_cm-1": 33, "speed_km_per_s": 4.2, "lifetime_ps": 12, "percent_of_heat": 3.2}, {"branch": 3, "at": "q = (1/17, 0, 0)", "equivalent_wavevectors": 6, "frequency_cm-1": 31, "speed_km_per_s": 4.6, "lifetime_ps": 14, "percent_of_heat": 2.7}, {"branch": 2, "at": "q = (1/17, 0, 0)", "equivalent_wavevectors": 6, "frequency_cm-1": 18, "speed_km_per_s": 2.8, "lifetime_ps": 34, "percent_of_heat": 2.4}, {"branch": 1, "at": "q = (1/17, 0, 1/5)", "equivalent_wavevectors": 12, "frequency_cm-1": 20, "speed_km_per_s": 2.6, "lifetime_ps": 22, "percent_of_heat": 2.2}, {"branch": 3, "at": "q = (0, 0, 1/5)", "equivalent_wavevectors": 2, "frequency_cm-1": 21, "speed_km_per_s": 4.4, "lifetime_ps": 41, "percent_of_heat": 1.9}, {"branch": 3, "at": "q = (1/17, 0, 2/5)", "equivalent_wavevectors": 12, "frequency_cm-1": 31, "speed_km_per_s": 3.0, "lifetime_ps": 14, "percent_of_heat": 1.3}, {"branch": 10, "at": "q = (2/17, 1/17, 1/5)", "equivalent_wavevectors": 24, "frequency_cm-1": 99, "speed_km_per_s": 4.3, "lifetime_ps": 3.3, "percent_of_heat": 1.3}], "heat_capacity_weighted_anharmonic_linewidth_percent_of_frequency": 6.3, "cubic_forces_at_classical_thermal_displacements_percent_of_harmonic": 27, "four_phonon_percent_of_heat_carrying_phonons_scattering": 18, "tunnelling_percent_of_conductivity": 10}, "structure": {"cell": {"a": 3.684, "c": 13.791}, "sites": [["Cs", "2c", "1/3", "2/3", 0.25], ["Nd", "2a", 0, 0, 0], ["O", "4f", "1/3", "2/3", 0.5855]], "relaxed_in": "r²SCAN", "starting_structure": "a measured one from the Crystallography Open Database"}, "ground_state": {"method": "r²SCAN", "program": "our DFT code", "energy_above_hull_meV_per_atom": 0, "magnetic_order_without_4f_moments": "none"}, "notes_on_the_results": {"notes": ["The conductivity would be 25% higher without four-phonon scattering, and 2% lower in the relaxation-time approximation.", "Our own correction for the longest sound waves, which phono3py's mesh samples poorly, gives 6% of the conductivity.", "The grains' walls are taken to scatter every phonon. The conductivity in grains includes 0.26 W/(m K) of tunnelling, which was calculated again with the walls' scattering added to the modes' widths. The values by axis within one grain include tunnelling.", "Tunnelling isn't calculated again for the mean values without four-phonon scattering and with one isotope of each element, but is held at 0.26 W/(m K).", "By the fitted force constants, the lowest optical mode at Γ is 35 cm⁻¹, moving the atoms mostly perpendicular to c, with 85% of its kinetic energy on Nd and 15% on O; and the lowest mode of the waves that double the cell, at A, is 21 cm⁻¹, moving the atoms mostly perpendicular to c, with 52% of its kinetic energy on Nd, 38% on Cs and 11% on O. Under 40 cm⁻¹ the fit can be off by tens of cm⁻¹, and can hide a weak instability. A mode can be low because its atoms are heavy, so these shares needn't show which atom is held most loosely.", "At 600 K its phonons are strongly damped. Heat then also shifts their frequencies, which is left out, and can change the value by a third or more.", "A separate calculation of its harmonic spectrum, by frozen waves, found no imaginary mode at its own wavevectors.", "The remaining notes are on the crystal's structure and ground state.", "Only estimates put some other structures of this formula higher, so one may still be lower. They rest partly on a stored DFT result in VASP's r²SCAN, shifted by a fit to the scale of our DFT code's r²SCAN, and partly on a structure that a learned potential relaxed, and DFT didn't."]}, "run_times": {"this_property": ["Drawing of randomly displaced supercells: 1 s on 4 vCPUs (Intel Xeon).", "Our DFT code, r²SCAN single point, 80 runs: from 9 s (24 atoms, 4 k-points) to 28 s (32 atoms, 8 k-points) on 4 vCPUs (AMD EPYC), summing to 23 min.", "Our DFT code, r²SCAN single point, 2 runs (40 atoms, 12 k-points): 13 s each on 16 vCPUs (AMD EPYC).", "Our DFT code, r²SCAN DFPT permittivity and Born charges with their ground state (8 atoms, 72 k-points, 72-point k-mesh for the field's response in a reduced basis, 200-point k-mesh for the sum of the electric susceptibility): 83 s on 4 vCPUs (AMD EPYC).", "phono3py and FourPhonon, phonon Boltzmann transport with three-phonon scattering and randomly sampled four-phonon processes, after a fit of force constants to given forces (8 atoms, 1,445 three-phonon q-points): 5.8 min on 16 vCPUs (AMD EPYC).", "Together these used 3.3 vCPU-hours."]}}